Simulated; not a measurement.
{"material": "amorphous Ta₀.₈Hf₀.₂O₂.₄ on GaN", "family": "amorphous insulators on GaN and silicon carbide", "design": {"channel": "GaN", "host": "Ta", "guest": "Hf", "share": 0.2, "nitrogen": 0}, "what": "band alignment of amorphous Ta₀.₈Hf₀.₂O₂.₄ on GaN(0001)", "method": "The line-up is the mean of 10 stacks in r²SCAN, and the insulator's edges are the median of 6 vibrating cells in dielectric-dependent PBE0. All were quenched with the learned potential PET-MAD. The channel's edges are HSE06's, with spin–orbit coupling. The code is our DFT code, but for the channel's lattice and spin–orbit shift and the permittivity, which are VASP's. The interfaces are abrupt, with no interlayer. A stack has a gap if r²SCAN gives it over 0.3 eV at its one k-point. The others are averaged in, and the barriers are unsound if they are the majority. The optical permittivity is from r²SCAN in VASP.", "check_against_measurements": {"summary": "Barriers for holes were compared with 18 photoemission values from three groups, mostly of simple oxides on GaN. A change of insulator within one group's values was 0.63 eV off, against 1.03 eV for predicting no change, but among the metal oxides alone it was hardly better than predicting no change. Barriers for electrons failed the same check (1.6 eV off, no better than no change), and oxynitrides, the interface's own dipole and the other properties are unchecked.", "properties": {"barrier for holes": {"bar": "missed, with an error in a change of 0.63 eV, where 0.5 was allowed and predicting no change gives 1.03", "least_change_taken_as_resolved": "0.65 eV"}}, "failed": {"barrier for electrons": "an error in a change of 1.63 eV, against a bar of 0.50 and 1.60 for predicting no change"}}, "known_limit": "Against 12 measured cases on GaN and SiC, ten of this method's conduction edges were within about 0.8 eV, as often high as low. MgO's was about 3 eV too low, and that of an oxide of Al and Ti 1.5 eV too high. So a change in the barrier for electrons between insulators was no better than predicting none.", "caveats": ["By our own rule, a cell is partly crystallised if its cations' strongest Bragg peak is over half a perfect crystal's. Glassy ones have 0.15 to 0.4 of it, and some lie between.", "The hybrid's gaps of these glasses can miss those of real films by about 2 eV either way. Silica's is 9.9 eV against a measured 8.9 (Afanas'ev and Stesmans, 2000), and MgO's barriers on GaN are 2.3 eV for holes and 0.1 for electrons, against a measured 1.2 and 2.8 (Supardan and colleagues, 2019)."], "against_photoemission": "This very pair wasn't compared. In the check's Ta₂O₅ on GaN, the insulator's conduction edge over the channel's valence edge is 0.78 eV above one group's measured value, and the barrier for holes is 0.44 eV above one group's measured value. This design may miss by another amount.", "percent_of_stacks_with_a_gap": 100.0, "channel_gap_ev": 3.154, "values": {"electron_barrier_ev": 1.303, "hole_barrier_ev": 1.297, "insulator_gap_ev": 5.755, "density_g_cm3": 7.209, "optical_permittivity": 3.856}, "standard_errors_of_sampling": {"electron_barrier_ev": 0.105, "hole_barrier_ev": 0.071, "insulator_gap_ev": 0.119, "density_g_cm3": 0.135, "optical_permittivity": 0.07}, "partly_crystallised_but_counted_with_the_rest": {"stacks": "0 of 10", "cells_of_the_glass": "0 of 6"}, "definitions": "The barrier for holes is the channel's valence edge less the insulator's, and that for electrons is the insulator's conduction edge less the channel's. By our own rule, the glass's valence edge passes over one filled level for every 20 anions, which in oxides usually puts it 0.2 to 0.7 eV under the highest, and with nitrogen can put it further. Its conduction edge passes over up to as many empty levels that are spread over fewer than ten atoms.", "run_times": ["r²SCAN and HSE06 on the channel's crystal in our DFT code (4 atoms): 11 s on 16 vCPUs (Intel Xeon).", "melt, quench and vibrations of the glass with PET-MAD, 6 runs (102 atoms): 1,448 to 2,273 s each on 4 vCPUs (AMD EPYC).", "r²SCAN relaxation of the glass in our DFT code, 6 runs (102 atoms): 154 to 651 s each on 16 vCPUs (AMD EPYC, Intel Xeon).", "levels of the glass in our DFT code, once with HSE06 and twice with dielectric-dependent PBE0, 6 runs (102 atoms): 283 to 591 s each on 16 vCPUs (AMD EPYC, Intel Xeon).", "melt and quench of the insulator on the channel with PET-MAD, 10 runs (279 atoms): 979 to 2,187 s each on 16 vCPUs (AMD EPYC, Intel Xeon).", "r²SCAN relaxation of the stack in our DFT code, 10 runs (369 atoms): 374 to 699 s each on 16 vCPUs (AMD EPYC)."]}